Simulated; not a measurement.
{"formula": "PdTeBr2", "space_group": "P-1", "property": "refractive index and optical absorption", "method": {"name": "r²SCAN+rVV10 by independent particles, moved to HSE06's gap, without excitons, local fields, phonons or spin–orbit coupling", "program": "dft", "known_error": "In our tests on 54 crystals with direct gaps over 1.2 eV, it missed the refractive index measured below the gap by 3% on average, while Abbe numbers were about a quarter too high, and absorption near the edge was often only half the measured."}, "notes": ["Local fields would lower the index and the absorption most for light polarised perpendicular to its layers. In our tests on four layered semiconductors, that index less the one within the layers was 0.2 to 0.6 too high, so a large birefringence may be half the real one, and a small one many times too small or of the wrong sign. If p, d or f levels of Te form a band edge, spin–orbit coupling mixes them, which can brighten a weak or forbidden transition, though not one that parity forbids, and can shrink the spread between polarisations.", "The onsets share the error of HSE06's gap. In our tests on nine compounds of Pd, Pt or Ir without moments, none an oxide, fluoride or chloride, HSE06 missed the measured gap by 0.3 eV on average, either way.", "Coordinates of k are in the reciprocal axes of the conventional cell."], "caution": "The crystal's structure or ground state is in some doubt; see the notes after the results.", "structure": {"cell": {"a": 4.04, "b": 6.824, "c": 8.331, "alpha": 70.05, "beta": 84.22, "gamma": 85.53}, "sites": [["Pd", "2i", 0.2347, 0.2565, 0.4897], ["Te", "2i", 0.3161, 0.991, 0.3297], ["Br", "2i", 0.1841, 0.4739, 0.6916], ["Br", "2i", 0.2949, 0.7908, 0.9338]], "relaxed_in": "r²SCAN+rVV10", "starting_structure": "a calculated one, made by putting other elements into a structure from the Materials Project or the Crystallography Open Database and relaxing it with the learned potential PET-OMat"}, "values": {"refractive_index_at_long_wavelengths": 3.33, "electronic_permittivity": 11.1, "refractive_index_at_589_nm": 4.52, "refractive_index_at_589_nm_by_polarisation": {"at 29° from b": 4.01, "at 34° from a": 4.2, "at 59° from a": 5.25}, "birefringence_at_long_wavelengths": 0.643, "birefringence_at_589_nm": 1.244, "abbe_number": null, "onset_of_direct_absorption_at_1_per_μm_eV": 1.6, "onset_above_band_gap_eV": 0.35, "onset_of_direct_absorption_at_10_per_μm_eV": 1.86, "direct_absorption_at_589_nm_per_μm": 25, "efficiency_of_an_ideal_solar_cell_0.5_μm_thick_by_direct_absorption_percent": 22.3}, "ground_state": {"method": "r²SCAN+rVV10", "program": "dft", "energy_above_hull_meV_per_atom": 0, "magnetic_order": "none"}, "notes_on_the_results": {"notes": ["Every transition is moved up by 0.49 eV, which makes the least direct gap 1.57 eV, as in HSE06. The band gap in HSE06 is 1.25 eV, and without phonons nothing is absorbed between the two.", "The transition across r²SCAN+rVV10's least direct gap, at a point near k = (0.17, −0.27, 0.18), is weak: its Kane energy 2|p|²/m is 0.07 eV, as a mean over polarisations. The first transition at that point whose mean Kane energy is 1 eV or more lies 0.88 eV higher.", "Some polarisation reaches 1 per μm at 1.57 eV, and at 1.73 eV all of them do, a spread of 0.16 eV. The first polarisation lies at 20° from a and the last at 21° from c, 85° apart.", "Up to 9 eV, the mean ε₂, smoothed by 0.1 eV, has peaks of 19 at 2.6 eV, 18 at 3.2 eV and 4.0 at 8.1 eV.", "Light of 589 nm lies above the direct gap, so the index there is the real part of a complex one, which we haven't tested and which can change fast with the wavelength. The mean index doesn't rise from 656 nm to 486, where it is 4.63 and 4.18, so it has no Abbe number.", "Sunlight (AM1.5G) offers 37.7 mA/cm² above the band gap of 1.25 eV, of which a film 500 nm thick on a mirror, with no reflection at its front, absorbs 25.7 by direct transitions. With only the radiative loss of a perfect absorber with that gap, a film's efficiency would be 22.3%. With so indirect a gap a real film also absorbs with a phonon's help, as silicon does, and could be far more efficient.", "The remaining notes are on the crystal's structure and ground state.", "Learned potentials relaxed some other structures of this formula and put them higher, and DFT didn't calculate them, so one may still be lower.", "In our tests on compounds of Rh, Ir, Pd, Pt or Au with oxygen or a halogen, so narrow a gap in r²SCAN+rVV10 was typically 45 to 65% narrower than HSE06's, which may itself be too wide."]}, "run_times": {"this_property": ["HSE06 single point with band energies (8 atoms, 72 k-points, bands at 7 k-points): 53 s on 16 vCPUs (AMD EPYC).", "HSE06 single point (8 atoms, 72 k-points): 12 s on 16 vCPUs (AMD EPYC).", "r²SCAN+rVV10 single point with independent-particle optics (8 atoms, 160 k-points, 80-point k-mesh for the optics, 97 bands, k·p interpolation between the k-points): 42 s on 16 vCPUs (Intel Xeon).", "r²SCAN+rVV10 single point with independent-particle optics (8 atoms, 160 k-points, 1 k-point for the optics, 23 empty bands): 22 s on 16 vCPUs (Intel Xeon).", "Together these used 34 vCPU-minutes."]}}